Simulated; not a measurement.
{"formula": "La6SbAs5", "space_group": "C2/m", "property": "Bader charges", "method": {"name": "r²SCAN+rVV10, with Bader's analysis of the density", "program": "our DFT code", "known_error": "In our tests on over 100 crystals, our DFT code's and VASP's mean charges of an element differed by 0.01 e in the median, and by about 0.3 e at most, in perchlorates, where our DFT code's match a calculation with all the electrons."}, "notes": ["A Bader charge is not an oxidation state: in a salt it's usually smaller, and in an alloy it also counts how the atoms share the space.", "Our own script averages the atoms' charges, and gives any maximum of the density on a bond between two like atoms of a non-metal or metalloid to those atoms.", "Electrons between the atoms, as in an electride, count as an atom's unless the density has a maximum there.", "The values leave out spin–orbit coupling."], "caution": "The crystal's structure or ground state is in some doubt; see the notes after the results.", "structure": {"cell": {"a": 7.641, "b": 13.228, "c": 7.636, "beta": 109.47}, "sites": [["La", "4i", 0.2574, 0, 0.745], ["La", "8j", 0.2439, 0.3287, 0.7457], ["Sb", "2a", 0, 0, 0], ["As", "2d", 0, 0.5, 0.5], ["As", "4g", 0, 0.3332, 0], ["As", "4h", 0, 0.1648, 0.5]], "relaxed_in": "r²SCAN+rVV10", "starting_structure": "a calculated one from the Alexandria database"}, "values": {"mean_charges_e": {"La": 1.66, "Sb": -1.56, "As": -1.68}, "mean_basin_volumes_Å3": {"La": 23.3, "Sb": 42.0, "As": 36.4}}, "ground_state": {"method": "r²SCAN+rVV10", "program": "our DFT code", "energy_above_hull_meV_per_atom": 14, "magnetic_order": "none"}, "notes_on_the_results": {"notes": ["The remaining notes are on the crystal's structure and ground state.", "The ground state's bands, in r²SCAN+rVV10, touch or overlap only slightly, and that functional can close a real gap."]}, "run_times": {"this_property": ["Our DFT code, r²SCAN+rVV10 single point with Bader charges (12 atoms, 294 k-points): 36 s on 16 vCPUs (Intel Xeon)."]}}